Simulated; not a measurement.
{"formula": "SrPd3AuIn", "space_group": "P-6m2", "property": "electric field gradients and quadrupole couplings", "method": {"name": "r²SCAN", "program": "our DFT code", "known_error": "These runs use's own PAW data, which differ from the ground state's."}, "notes": ["The gradients are for atoms at rest. Vzz is the tensor's principal value of largest size. A coupling is the size of eQVzz/h, for the isotope's tabulated quadrupole moment Q (Stone, IAEA, INDC(NDS)-0833, 2021).", "Spin–orbit coupling is left out, which can move the gradients at and beside Au and In. In our tests it moved some heavy elements' by next to nothing, and Bi's in Bi₂Se₃ by over half."], "caution": "Some of these results are doubtful; see the notes after them.", "values": {"sites": {"Sr": {"Vzz_1e21_V_per_m2": 2.67, "asymmetry": 0.0, "isotope": "87Sr", "quadrupole_coupling_size_MHz": 19.7, "highest_NQR_line_MHz": 3.29}, "Pd": {"Vzz_1e21_V_per_m2": -7.74, "asymmetry": 0.03, "isotope": "105Pd", "quadrupole_coupling_size_MHz": 123, "highest_NQR_line_MHz": 37.0}, "Au": {"Vzz_1e21_V_per_m2": -26.1, "asymmetry": 0.0, "Vzz_axis": "along c", "isotope": "197Au", "quadrupole_coupling_size_MHz": 345, "highest_NQR_line_MHz": 172}, "In": {"Vzz_1e21_V_per_m2": -20.1, "asymmetry": 0.0, "isotope": "115In", "quadrupole_coupling_size_MHz": 376, "highest_NQR_line_MHz": 62.6}}}, "structure": {"cell": {"a": 5.727, "c": 4.316}, "sites": [["Sr", "1a", 0, 0, 0], ["Pd", "3k", 0.5001, 0.4999, 0.5], ["Au", "1c", "1/3", "2/3", 0], ["In", "1e", "2/3", "1/3", 0]], "relaxed_in": "r²SCAN", "starting_structure": "a calculated one from the Open Quantum Materials Database"}, "ground_state": {"method": "r²SCAN", "program": "our DFT code", "energy_above_hull_meV_per_atom": 31, "magnetic_order": "none"}, "notes_on_the_results": {"notes": ["By Löwdin's projections in our DFT code, Au's d orbitals hold 9.68 electrons, and dxy + dx²−y² − (dxz + dyz)/2 − dz² is +0.02, with z along the axis of Vzz. These counts move charge from anions to cations, so they compare only between sites with like neighbours, and to about 0.03 electron. A positive imbalance makes Vzz more positive, but uneven p orbitals, which aren't counted, often outweigh it.", "The gradient at Pd is what is left of large parts that cancel. In our repeats of gradients over 0.3 × 10²¹ V/m² that passed our other checks, our DFT code's and VASP's sizes differed by over a quarter at 3 of 36 sites of Pd.", "The gradient at Au is less sure than the known error says. Those of linear gold(I) were 11 to 38% too small, and those of square-planar gold(III) up to 1.9 mm/s off, most of all where the measured one is near zero.", "At Sr, Pd and In, a coarser mesh of k-points may change the gradient by up to a quarter, or by 0.04 × 10²¹ V/m² where it is small."]}, "run_times": {"this_property": ["Our DFT code, r²SCAN single point with electric field gradients (6 atoms, 3,724 k-points): 2.4 min on 4 vCPUs (Intel Xeon).", "Our DFT code, r²SCAN single point with electric field gradients on a coarser k-mesh as a check (6 atoms, 1,815 k-points): 19 s on 4 vCPUs (Intel Xeon).", "Our DFT code, r²SCAN single point (6 atoms, 972 k-points): 24 s on 4 vCPUs (AMD EPYC).", "Together these used 13 vCPU-minutes."]}}